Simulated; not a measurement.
{"formula": "BeZnSi2As4", "space_group": "I-4", "property": "surface energy and band edges", "of": {"face": "(0 0 1)", "terminations": ["half a plane of ZnSi, with 2 As at 1.41 Å beneath it as cut", "half a plane of ZnSi, with 2 As at 1.41 Å beneath it as cut"]}, "method": {"name": "r²SCAN on a slab, with HSE06 for the band edges that are marked so", "program": "dft", "known_error": "In our tests on ten faces, ionisation energies were on average 0.4 eV off in HSE06 and 0.8 in r²SCAN, and up to 1.1 and 1.7 too low (MgO), and seven faces' affinities 0.3 and 0.4 eV off on average, and up to 0.9 and 1.2; the surface energy is untested."}, "notes": ["The band edges are the crystal's own, and leave out the face's states in the gap, which either side may hold.", "The cut leaves half of one plane on each side, and a face that ends in a whole plane can have very different values.", "The cut breaks 6.7 Si–As (2.36 Å) and 6.7 Zn–As (2.42 Å) bonds per nm², for the two new faces together.", "The slab's two sides end in the same planes, but their atoms may lie differently, so its energy and stress are their means, and any pair of numbers has one for each.", "The slab is bare and stoichiometric. A learned potential (PET-OMat) chose its cut and starting positions, from which r²SCAN relaxed it, with its middle held. A reconstruction may have been missed.", "The remaining notes are on the crystal's structure and ground state.", "The gap in r²SCAN is typically 20 to 30% too narrow, by our tests."], "caution": "Some of these results are doubtful; see the notes after them.", "values": {"mean_surface_energy_J_per_m2": 1.11, "ionisation_energy_eV": [4.71, 4.73], "electron_affinity_eV": [3.29, 3.31], "ionisation_energy_hse06_eV": [4.83, 4.85], "electron_affinity_hse06_eV": [3.07, 3.09], "empty_surface_states_below_conduction_bottom_eV": 0.77, "mean_tensile_surface_stress_averaged_over_directions_N_per_m": 1.5, "outer_atoms_move_out_from_slab_middle_A": [{"Si": -0.7, "Zn": -0.51}, {"Zn": -0.5, "Si": -0.66}]}, "structure": {"cell": {"a": 5.464, "c": 10.814}, "sites": [["Be", "2a", 0, 0, 0], ["Zn", "2c", 0, 0.5, 0.25], ["Si", "2b", 0, 0, 0.5], ["Si", "2d", 0, 0.5, 0.75], ["As", "8g", 0.2374, 0.248, 0.8802]], "relaxed_in": "r²SCAN", "starting_structure": "a calculated one from the Open Quantum Materials Database", "slab": {"atoms": 64, "thickness_A": 21.6, "surface_cell": {"a": 5.46, "b": 10.93, "gamma": 90.0}}}, "ground_state": {"method": "r²SCAN", "program": "dft", "energy_above_hull_meV_per_atom": 10, "magnetic_order": "none"}, "notes_on_the_results": {"notes": ["Relaxing forms new Zn–Si bonds of 2.38 Å.", "It moves Zn atoms by up to 1.1 Å, so the values are of a face that has rearranged, and may no longer end as it was cut.", "Another cut of this face gives 1.13 J/m², as the mean of its two sides.", "Another cut of this face, which the learned potential puts about as low or lower, wasn't calculated to the end or failed a check."]}, "run_times": {"this_property": ["The learned potential PET-OMat, first guess at the structure, which DFT may not use (8 atoms): 8 s on 4 vCPUs (AMD EPYC).", "The learned potential PET-OMat, screening and relaxations of candidate slabs, 4 runs (at most 128 atoms): from 24 s (1 face) to 5.0 min (14 faces) on 16 vCPUs (AMD EPYC), summing to 7.7 min.", "r²SCAN single point, 27 runs: from 15 s (16 atoms, 105 k-points) to 5.1 min (80 atoms, 54 k-points, cell with vacuum) on 16 vCPUs (AMD EPYC), summing to 32 min.", "r²SCAN single point, 7 runs: from 17 s (8 atoms, 112 k-points) to 33 s (24 atoms, 9 k-points, cell with vacuum) on 4 vCPUs (AMD EPYC), summing to 2.8 min.", "r²SCAN relaxation in a fixed cell, 8 runs (cell with vacuum): from 23 s (24 atoms, 9 k-points, 6 steps) to 3.5 min (64 atoms, 15 k-points, 8 steps) on 16 vCPUs, summing to 16 min.", "r²SCAN single point with band energies, 4 runs (cell with vacuum): from 72 s (40 atoms, 25 k-points, bands at 20 k-points) to 3.4 min (80 atoms, 15 k-points, bands at 17 k-points) on 16 vCPUs (AMD EPYC), summing to 11 min.", "r²SCAN single point with band energies, 2 runs (8 atoms, bands at 1 k-point): 8 s (4×4×4 k-mesh) and 10 s (5×5×5 k-mesh) on 4 vCPUs (AMD EPYC).", "HSE06 single point with band energies (8 atoms, 5×5×5 k-mesh, bands at 4 k-points): 45 s on 16 vCPUs (AMD EPYC).", "HSE06 single point, 4 runs (cell with vacuum): from 7.8 min (24 atoms, 9 k-points) to 41 min (48 atoms, 6 k-points) on 16 vCPUs (AMD EPYC), summing to 1.8 h.", "Together these used 46 vCPU-hours.", "These runs were for 6 cuts of its faces together."]}}